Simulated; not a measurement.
{"formula": "C4H10Cl4S2Te", "space_group": "P2_1", "property": "spin–orbit splittings at the band edges", "method": {"name": "r²SCAN with spin–orbit coupling", "program": "dft", "known_error": "In our tests on 11 semiconductors with no atom heavier than tellurium, r²SCAN's split-off energies were typically 5% under the measured ones (in Carrier and Wei, arXiv:cond-mat/0403409), while its gaps are usually too narrow, and its spin splittings have had only one test against measurement (Sakano et al., arXiv:1205.3005)."}, "notes": ["The bands, and so the gap, were made self-consistent with spin–orbit coupling, with no atom moved.", "Coordinates of k are in the reciprocal axes of the conventional cell.", "The remaining notes are on the crystal's structure and ground state.", "In a crystal of molecules, the gap in r²SCAN+rVV10 was typically 35 to 45% narrower than by G₀W₀ in our tests.", "With spin–orbit coupling a gap in r²SCAN+rVV10 is usually too narrow, so it needn't be nearer the real one than the gap without."], "structure": {"cell": {"a": 7.295, "b": 11.536, "c": 7.946, "beta": 116.32}, "sites": [["C", "2a", 0.0492, 0, 0.2597], ["C", "2a", 0.3227, 0.7367, 0.1637], ["C", "2a", 0.3915, 0.2149, 0.455], ["C", "2a", 0.4491, 0.0898, 0.4472], ["H", "2a", 0.0097, 0.588, 0.755], ["H", "2a", 0.0609, 0.4397, 0.731], ["H", "2a", 0.0784, 0.9767, 0.1408], ["H", "2a", 0.2285, 0.7805, 0.2188], ["H", "2a", 0.2333, 0.2338, 0.3572], ["H", "2a", 0.2898, 0.6441, 0.1492], ["H", "2a", 0.2954, 0.7738, 0.0284], ["H", "2a", 0.3983, 0.569, 0.4444], ["H", "2a", 0.4492, 0.0732, 0.3116], ["H", "2a", 0.4894, 0.2715, 0.4194], ["Te", "2a", 0.1882, 0.0974, 0.7456], ["S", "2a", 0.2815, 0.9827, 0.4733], ["S", "2a", 0.4142, 0.2661, 0.6792], ["Cl", "2a", 0.0597, 0.4503, 0.2326], ["Cl", "2a", 0.0952, 0.7137, 0.5122], ["Cl", "2a", 0.1948, 0.2279, 0.9927], ["Cl", "2a", 0.5003, 0.994, 0.9758]], "relaxed_in": "r²SCAN+rVV10", "starting_structure": "a measured one from the Crystallography Open Database"}, "values": {"r²SCAN_gap_without_the_coupling_eV": 2.61, "r²SCAN_gap_with_the_coupling_eV": 2.39, "valence_top_at": "near k = (0.08, 0, 0.08)", "conduction_bottom_at": "near k = (0.08, 0, 0.08)", "valence_spin_splitting_meV": 6, "valence_spin_splitting_coefficient_α_eV_Å": "under 0.05", "conduction_spin_splitting_meV": 22, "conduction_spin_splitting_coefficient_α_eV_Å": 0.15}, "ground_state": {"method": "r²SCAN+rVV10", "program": "dft", "energy_above_hull_meV_per_atom": 14, "magnetic_order": "none"}, "notes_on_the_results": {"notes": ["Without the coupling, the conduction edge at the zone-boundary point k = (0.5, 0, −0.5) has three levels within 455 meV. With it, the second pair of levels there lies 247 meV higher than the first, and the third 547 meV higher. The closest fit to one threefold level has a split-off energy of 255 meV. That doesn't count as a value, since levels so far apart may be unrelated, and fit by chance.", "Without the coupling, the valence edge isn't a threefold level that lies clear of the other bands, so it gets no split-off energy.", "Spins at the valence edge: the band's two branches lie 6.5 meV apart. The edge lies 0.162 Å⁻¹ from Γ, where time reversal makes them meet, and 3.0 meV higher than the band there. Near Γ they have no splitting that is linear in k, or one with a coefficient under 0.05 eV Å. The fit gives about 0.027, which is too small to be resolved here.", "Spins at the conduction edge: the band's two branches lie 22 meV apart. The edge lies 0.130 Å⁻¹ from Γ, where time reversal makes them meet, and 4.6 meV lower than the band there. Near Γ they part by 2αk, with a linear coefficient α of 0.15 eV Å roughly across [2 0 3] and 0.09 along it. The edge's offset is partly in a direction with less splitting, and parts the levels only as 0.082 Å⁻¹ would at the largest α. The spins keep mostly to one axis, roughly along [1 0 1]. Their component along it makes up 93% of their squared length, with each direction of k weighted by its splitting squared. But the spin–orbit field that splits the branches keeps less to one axis than the spins do, since they follow it more fully along some axes than along others. The field's share, which is the largest α² over the sum of α² along α's three principal axes, is 48%, and counts as the overall share. Rashba's pattern makes up 0% of the spins' squared length, with the same weights."]}, "run_times": {"this_property": ["r²SCAN single point (42 atoms, 18 k-points): 45 s on 4 vCPUs (Intel Xeon).", "r²SCAN single point (42 atoms, 90 k-points): 57 s on 16 vCPUs (Intel Xeon).", "r²SCAN single point with band energies, 2 runs (42 atoms, 18 k-points): 28 s (bands at 34 k-points) and 53 s (bands at 68 k-points) on 16 vCPUs (Intel Xeon).", "r²SCAN+SOC single point with band energies (42 atoms, 18 k-points, with a search for the band edges over many further k-points): 2.7 min on 16 vCPUs (Intel Xeon).", "Together these used 83 vCPU-minutes."]}}